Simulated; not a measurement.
{"formula": "Co5PdS8", "space_group": "F-43m", "property": "magnetocrystalline anisotropy and orbital moments", "method": {"name": "r²SCAN with spin–orbit coupling, by second variation with a local stand-in for r²SCAN's exchange–correlation kernel in the spins' response", "program": "dft", "known_error": "We haven't tested its orbital moments against measurements."}, "notes": ["Orbital moments are means over a site's atoms, within atomic spheres, in second variation, and positive where parallel to the atom's spin.", "The finest k-mesh has 216 points, with 123 empty bands and a smearing of 0.1 eV.", "An element's sites are numbered as they come in the structure.", "The remaining notes are on the crystal's structure and ground state.", "Without a U, r²SCAN can turn an insulating sulfide or selenide with moments into a metal, as r²SCAN did GaV₄S₈ in our tests, though most such metals had no gap in HSE06 either.", "r²SCAN can give a metal moments that are too large, or that the real one lacks, and can choose the wrong order."], "structure": {"cell": {"a": 9.485}, "sites": [["Co", "4a", 0, 0, 0], ["Co", "16e", 0.6246, 0.6246, 0.6246], ["Pd", "4c", 0.25, 0.25, 0.25], ["S", "16e", 0.3906, 0.3906, 0.3906], ["S", "16e", 0.8641, 0.8641, 0.8641]], "relaxed_in": "r²SCAN", "starting_structure": "a calculated one from the Alexandria database"}, "values": {"anisotropy_constant_MJ_per_m3": null, "spin_magnetisation_T": 0.06, "orbital_moments_μB": {"spins along a": {"Co1": 0.082, "Co2": 0.006, "Pd": 0.023}}}, "ground_state": {"method": "r²SCAN", "program": "dft", "energy_above_hull_meV_per_atom": 27, "magnetic_order": "ferromagnetic"}, "notes_on_the_results": {"notes": ["Spin–orbit coupling is added to the collinear state by second variation. In r²SCAN the spin moments within atomic spheres are Co1 1.87, Co2 −0.08, Pd −0.21, S1 −0.04 μB.", "The crystal and its order are cubic, so to second order in the coupling no direction is favoured. The fourth-order constant that is left isn't calculated. In a metal it is usually some hundredths of a MJ/m³, but can be much more where an atom has a large orbital moment."]}, "run_times": {"this_property": ["r²SCAN single point with force-theorem magnetic anisotropy (14 atoms, 6×6×6 k-mesh, spin-polarised): 2.3 min on 4 vCPUs (Intel Xeon)."]}}